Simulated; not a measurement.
{"formula": "Mn(C4H4N2)2(SeCN)2", "space_group": "C2/m", "property": "magnetic ordering temperature, exchange couplings and magnons", "method": {"name": "r²SCAN+rVV10 fit to collinear orders' energies, with a classical Monte Carlo", "program": "The DFT code and UppASD 6.0.2", "known_error": "On insulators in our tests, it came within a quarter of the measured ordering temperature for 8 of 17, and was mostly too high."}, "notes": ["The couplings are from the energies of collinear orders, with the relaxed crystal held. 10 runs were made, in cells of up to 54 atoms. The k-meshes have 18 to 20 points.", "The Curie–Weiss temperature is much rougher than an ordering temperature, and can have the wrong sign where couplings compete.", "With the same couplings, quantum spins S would have mean-field and Curie–Weiss temperatures (S + 1)/S times as large as these classical ones.", "For Cr, Mn, Fe and Ni, r²SCAN's couplings are about 1.2 to 2.2 times too strong (judging by Alaei et al., arXiv:2504.15764). Classical spins order too low, which partly hides that in the temperature.", "The remaining notes are on the crystal's structure and ground state.", "Without a U, the gap in r²SCAN+rVV10 of a compound with moments on an open d shell can be several times too narrow.", "r²SCAN+rVV10 can choose the wrong magnetic order, or give one to a crystal that really has none."], "caution": "Some of these results are doubtful; see the notes after them.", "structure": {"cell": {"a": 10.308, "b": 10.465, "c": 6.937, "beta": 116.27}, "sites": [["Mn", "2a", 0, 0, 0], ["C", "4i", 0.2017, 0, 0.5041], ["C", "8j", 0.1186, 0.2329, 0.839], ["C", "8j", 0.2113, 0.3257, 0.829], ["N", "4i", 0.0956, 0, 0.3402], ["N", "8j", 0.157, 0.1568, 0.01], ["H", "8j", 0.0119, 0.2187, 0.7079], ["H", "8j", 0.1785, 0.3861, 0.6883], ["Se", "4i", 0.3677, 0, 0.7403]], "relaxed_in": "r²SCAN+rVV10", "starting_structure": "a measured one from the Crystallography Open Database"}, "values": {"neel_temperature_K": null}, "ground_state": {"method": "r²SCAN+rVV10", "program": "dft", "energy_above_hull_meV_per_atom": 265, "magnetic_order": "antiferromagnetic"}, "notes_on_the_results": {"notes": ["The fit is too poor for any of the figures below to be given as a value. Such a misfit comes from couplings of more than two spins, from orbitals that are filled differently in different orders, or from longer couplings than could be fitted.", "They are fitted to E = −Σ J e·e over pairs of unit vectors, so a positive J favours parallel spins. There are 3 couplings, out to 8.4 Å, which take in those of longer bonds. Of the couplings, 2 are too small to tell from none, and taken as none. The fit misses the energies by 0.29 meV per spin, where those energies span 2.2 meV per spin. The spins are Mn 5.0 μB, by the orders' net moments.", "The chief couplings in meV, each with the first atom's number of such neighbours and how their spins lie: Mn–Mn −0.46 (4 at 7.34 Å, opposed).", "All of one atom's couplings add up to: Mn +1.83 meV. In such a sum each counts as positive where it favours this order. In the model, parallel spins lie 1.8 meV per spin above this order, with the structure held.", "In the model this order is stable against every small turn, so no spiral, canting or other order lies lower.", "In a classical Monte Carlo (UppASD) it orders at 3.0 K, against 7.1 K in mean field. In one direction its order has next to no stiffness, since its layers or chains are hardly coupled or since couplings cancel, and a lone layer or chain of such spins never quite orders. So the Monte Carlo's figure is only an estimate: the temperature at which the order spreads across the finite sample that was simulated, or across one of its layers. Whether and where the real crystal orders would depend on its anisotropy and on quantum fluctuations, which are left out. The Curie–Weiss temperature is −7.1 K.", "Magnons, by UppASD's linear spin-wave theory without anisotropy: their band is 0.73 meV wide, and long waves travel at 0.58 km/s in the fastest direction. The long waves' speed in the slowest direction couldn't be settled.", "The remaining notes are on the crystal's structure and ground state.", "Its volume ends 5% smaller than in the measured structure from which it began. The calculation leaves out thermal and zero-point expansion."]}, "run_times": {"this_property": ["r²SCAN+rVV10 single point, 10 runs (54 atoms, spin-polarised): from 11 s to 17 s (both of those: 18 k-points) on 16 vCPUs (AMD EPYC), summing to 2.4 min.", "UppASD, classical Heisenberg Monte Carlo temperature scan with the model's ground state and spin waves (2 spins and 4 couplings per cell, supercells of some thousands of spins): 31 s on 16 vCPUs (AMD EPYC).", "Together these used 46 vCPU-minutes."]}}